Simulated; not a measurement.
{"formula": "WCr4", "space_group": "I4/m", "property": "magnetic ground state among collinear orders", "method": {"name": "r²SCAN", "program": "dft", "known_error": "On metals of V to Ni other than oxides and halides in our tests, it told rightly whether a magnet has a net moment or is an antiferromagnet in 82 of 96, made strong magnets' net moments 14% too large on average, and gave moments to 13 of 22 that have no magnetic order. Its competing phases and elements may have used any of our builds. Put on one zero, their energies agreed within 0.13 meV per atom in nine of ten, but about one magnetic run in fifty ended in another state."}, "notes": ["The moments are spins alone, and a site's is that within a sphere whose radius is about 0.4 of its atom's shortest bond.", "The values with spin–orbit coupling rest on a further run, with no atom moved and the spins started along c. All the others leave it out.", "r²SCAN puts the magnetic metals Cr, Fe and Co too low in energy beside many of their compounds, so one that has been made can seem unstable, most of all where that element is among its competing phases.", "Plain r²SCAN's moments in the antiferromagnetic metals that we tested were about right where the measured ones are large, but 1 to 2 μB too high where those are about 2 μB or less. Plain r²SCAN also gives moments, small or large, to many metals that have no magnetic order.", "The magnetic orders were compared without spin–orbit coupling, which is strong on W, and can change which is lowest."], "caution": "Some of these results are doubtful; see the notes after them.", "values": {"magnetic_order": "antiferromagnetic", "kind_of_order_is_decided_in_this_method": true, "net_moment_μB_per_formula_unit": 0.0, "site_moments_μB": {"W": [0.81, -0.81], "Cr": [2.15, -2.15]}, "with_spin_orbit": {"sizes_of_spin_moments_μB": {"W": 0.8, "Cr": 2.15}}, "without_it_on_the_same_k_points": {"sizes_of_spin_moments_μB": {"W": 0.82, "Cr": 2.16}}, "list_of_orders": [{"order": "the ground state's order (spins opposed in all of the Cr–Cr pairs at 2.58 Å and all of the Cr–W pairs at 2.59 Å)", "energy_meV_per_magnetic_atom": -269}, {"order": "spins opposed in all of the Cr–Cr pairs at 2.58 Å (no moment on W and 0.7 μB on Cr)", "energy_meV_per_magnetic_atom": -1.3}, {"order": "spins opposed in half of the Cr–Cr pairs at 2.58 Å (no moment on W and 0.5 μB on Cr)", "energy_meV_per_magnetic_atom": -0.7}, {"order": "no moments", "energy_meV_per_magnetic_atom": 0}]}, "structure": {"cell": {"a": 6.668, "c": 3.001}, "sites": [["W", "2a", 0, 0, 0], ["Cr", "8h", 0.1995, 0.4025, 0]], "relaxed_in": "r²SCAN", "starting_structure": "a calculated one from the Alexandria database"}, "ground_state": {"method": "r²SCAN", "program": "dft", "energy_above_hull_meV_per_atom": 125}, "notes_on_the_results": {"notes": ["By their coarse meshes of k-points, the list's energies can be several meV off.", "Spins are opposed in all of the Cr–Cr pairs at 2.58 Å and in all at 2.62 Å. The spins form alternating (001) layers, 1.5 Å apart.", "This is the lowest state found from 24 collinear starts. The list's distances and energies, per Cr, are from rougher runs with fewer k-points, on one structure close to the final one. With the two compared states relaxed and with the full k-points, this state lies 179 meV per Cr below the state without moments."]}}